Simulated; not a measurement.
{"formula": "PbSe", "space_group": "Fm-3m", "property": "the elastic constants, and the bulk, shear and Young's moduli, in a hybrid", "method": {"name": "small strains in a hybrid, starting from the crystal as relaxed in B3LYP", "program": "dft", "run_in": "B3LYP", "as_run": ["The DFT code strained the relaxed crystal in B3LYP. Its stresses are corrected for a coarse k-mesh by runs of r²SCAN."], "in_general": "The crystal is strained slightly along each independent direction, in the hybrid that relaxed it and its own magnetic order. Each cell's atoms are relaxed on a coarse k-mesh, and r²SCAN's change of stress on a fine one corrects for that, except in a magnetic or correlated insulator, or where a strain nearly closes r²SCAN's gap. The moduli are Hill's means at 0 K. The DFT code relaxes the crystal and each strained cell's atoms, and gives the stresses. Our own scripts combine them and fit the constants."}, "notes": ["The DFT code strained the relaxed crystal in B3LYP. Its stresses are corrected for a coarse k-mesh by runs of r²SCAN."], "values": {"bulk_modulus_in_GPa": 45, "shear_modulus_in_GPa": 28, "Young's_modulus_in_GPa": 69}, "structure": {"cell": {"a": 6.295}, "sites": [["Pb", "4a", 0, 0, 0], ["Se", "4b", 0.5, 0.5, 0.5]], "relaxed_in": "B3LYP", "starting_structure": "a measured one from the Crystallography Open Database"}, "notes_on_the_results": {"notes": ["Elastic constants in GPa (atoms relaxed under strains of about 1%): C₁₁ = 105, C₁₂ = 14.7, C₄₄ = 19.5.", "A polycrystal, by Hill's mean: bulk modulus 44.9 GPa, shear modulus 27.5 GPa, Young's modulus 68.6 GPa, Poisson's ratio 0.25.", "Held at the hybrid's lattice and not its own, and with its atoms relaxed, r²SCAN gives a bulk modulus of 39.9 GPa and a shear modulus of 26.2 GPa."]}, "run_times": {"this_calculation": ["r²SCAN relaxation in a fixed cell for the elastic constants, 3 runs (2 atoms, 9×9×9 k-mesh, 1 step): 4 to 7 s each on 4 vCPUs (AMD EPYC), summing to 18 s.", "B3LYP relaxation in a fixed cell for the elastic constants, 2 runs (2 atoms, 5×5×5 k-mesh, 1 step): 7 to 11 s each on 16 vCPUs (AMD EPYC).", "r²SCAN single point for the elastic constants, 4 runs (2 atoms): from 2 s (5×5×5 k-mesh) to 3 s (9×9×9 k-mesh) on 4 vCPUs (AMD EPYC), summing to 10 s.", "Together these used 6.7 vCPU-minutes."]}}